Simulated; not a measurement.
{"formula": "Mg16InAl12", "space_group": "Cm", "property": "Bader charges", "method": {"name": "r²SCAN, with Bader's analysis of the density", "program": "our DFT code", "known_error": "In our tests on over 100 crystals, our DFT code's and VASP's mean charges of an element differed by 0.01 e in the median, and by about 0.3 e at most, in perchlorates, where our DFT code's match a calculation with all the electrons."}, "notes": ["Sites are numbered by element in the order of the structure's list, and are given only where an element's atoms differ by 0.05 e or more.", "A Bader charge is not an oxidation state: in a salt it's usually smaller, and in an alloy it also counts how the atoms share the space.", "Our own script averages the atoms' charges, and gives any maximum of the density on a bond between two like atoms of a non-metal or metalloid to those atoms.", "Electrons between the atoms, as in an electride, count as an atom's unless the density has a maximum there."], "caution": "The crystal's structure or ground state is in some doubt; see the notes after the results.", "structure": {"cell": {"a": 10.484, "b": 14.712, "c": 9.039, "beta": 124.55}, "sites": [["Mg", "2a", 0, 0, 0], ["Mg", "2a", 0.0007, 0, 0.3442], ["Mg", "2a", 0.3133, 0, 0.0548], ["Mg", "2a", 0.3425, 0, 0.68], ["Mg", "4b", 0.0151, 0.3044, 0.6612], ["Mg", "4b", 0.0389, 0.3588, 0.3439], ["Mg", "4b", 0.1993, 0.2007, 0.0272], ["Mg", "4b", 0.3287, 0.3251, 0.3506], ["Mg", "4b", 0.3446, 0.3407, 0.7433], ["Mg", "4b", 0.4436, 0.1564, 0.9454], ["In", "2a", 0.6142, 0, 0.6424], ["Al", "2a", 0.6334, 0, 0.1675], ["Al", "2a", 0.8199, 0, 0.5269], ["Al", "4b", 0.0932, 0.0934, 0.7111], ["Al", "4b", 0.183, 0.1846, 0.528], ["Al", "4b", 0.2288, 0.4059, 0.9866], ["Al", "4b", 0.2699, 0.0916, 0.3371], ["Al", "4b", 0.4959, 0.3156, 0.157]], "relaxed_in": "r²SCAN", "starting_structure": "a calculated one from the Alexandria database"}, "values": {"mean_charges_e": {"Mg": 1.38, "In": -1.47, "Al": -1.72}, "charges_of_unlike_sites_e": {"Mg1": 1.37, "Mg2": 1.5, "Mg3": 1.36, "Mg4": 1.39, "Mg5": 1.35, "Mg6": 1.39, "Mg7": 1.38, "Mg8": 1.38, "Mg9": 1.37, "Mg10": 1.34, "Al1": -1.82, "Al2": -1.17, "Al3": -1.88, "Al4": -1.92, "Al5": -1.5, "Al6": -1.59, "Al7": -1.9}, "mean_basin_volumes_Å3": {"Mg": 8.2, "In": 35.0, "Al": 33.9}}, "ground_state": {"method": "r²SCAN", "program": "our DFT code", "energy_above_hull_meV_per_atom": 13, "magnetic_order": "none"}, "notes_on_the_results": {"notes": ["The remaining notes are on the crystal's structure and ground state.", "Learned potentials relaxed some other structures of this formula and put them higher, and DFT didn't calculate them, so one may still be lower."]}, "run_times": {"this_property": ["Our DFT code, r²SCAN single point with Bader charges (29 atoms, 180 k-points): 64 s on 16 vCPUs (AMD EPYC)."]}}